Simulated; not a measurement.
{"formula": "Ag2HgGeS4", "space_group": "I-42m", "property": "point defect", "of": {"defect": "Ge vacancy"}, "method": {"name": "HSE06 supercell at one k-point, with the atoms held where r²SCAN left them after a search in PBEsol, and corrected for its size", "program": "VASP 6.6.1, with our DFT code for the band gap and the permittivities, and pydefect 0.10.1 for the correction"}, "notes": ["Charges from +4 to −4 were calculated, in a supercell of 48 atoms whose images lie 10.6 Å apart. There, at one mean-value k-point, away from Γ, VASP relaxed 58 defect structures with PBEsol, and then, with r²SCAN, the best at each charge that the defect held. A relaxation stops, often at its first step in the second functional, once it is predicted to gain under 4 meV more in the first or 8 meV in the second, and that gain is counted. One that runs out of steps may have up to 50 meV left. The size correction (after Kumagai and Oba) uses a static permittivity of 10.2 to 15.4 by axis, from our DFT code's perturbation theory with r²SCAN. That functional gives this crystal a direct gap of only 0.55 eV, so the permittivity is a rough one, from a coarse k-mesh that avoids the points of high symmetry.", "At a charge of −2 or above, the vacancy's holes can bond the anions around it in many ways. So further starting structures brought those anions together, or moved one towards the empty site. The most promising new structures, if any, were also relaxed in r²SCAN, and count where it finds them clearly lower. A still lower one isn't ruled out.", "Only the nearest neighbours are listed, so longer bonds may be left out.", "The remaining notes are on the crystal's structure and ground state.", "r²SCAN puts Cu's and Ag's filled d levels too high, so such a compound's gap is typically 0.6 to 1.1 eV too narrow, and can close."], "caution": "Some of these results are doubtful; see the notes after them.", "values": {"host_band_gap_eV": 1.23, "stable_charges": [2, 0], "further_charges_may_be_stable": true, "transition_levels": [{"charges": "+2/0", "above_valence_band_eV": 0.97, "below_conduction_band_eV": 0.26}]}, "structure": {"cell": {"a": 5.627, "c": 11.701}, "sites": [["Ag", "4d", 0, 0.5, 0.25], ["Hg", "2a", 0, 0, 0], ["Ge", "2b", 0, 0, 0.5], ["S", "8i", 0.2232, 0.2232, 0.3837]], "relaxed_in": "r²SCAN", "starting_structure": "a calculated one from the Alexandria database"}, "ground_state": {"method": "r²SCAN", "program": "our DFT code", "energy_above_hull_meV_per_atom": 11, "magnetic_order": "none"}, "notes_on_the_results": {"notes": ["VASP then ran HSE06 on six of the defect's structures and on the perfect cell, with the atoms held. Those are the states that were stable in r²SCAN or might become so, and the hybrid hasn't tested any other charge. The valence-band top is the perfect cell's highest level, moved by r²SCAN's step from its k-point to the true top, and the gap of 1.2 eV is HSE06's by our DFT code. These values leave out spin–orbit coupling, which narrows the ground state's gap by 0.03 eV.", "As the Fermi level rises through the gap, the defect's charge goes from +2 to 0. (+2/0) lies 0.97 eV above the valence-band top and 0.26 eV below the conduction-band bottom. It takes more than one electron at once (negative U), and there the charge +1 lies 0.21 eV higher by a hydrogen-like estimate. No negative state was found to be stable in the gap (though the crossing (0/−1) lies only 0.06 eV inside the conduction band).", "Counting from the valence-band top, the study from r²SCAN's energies, in the same gap, has (+2/0) at 0.77 eV; (0/−1) at 1.07 eV.", "At a charge of 0, one S atom nearby moves 2.4 Å, into the empty site, and then has 2 S at 1.98 to 2.10 Å, while one other S atom moves 1.9 Å, and 4 atoms have between them formed 3 S–S bonds of 1.98 to 2.11 Å. At a charge of +2, one S atom nearby moves 1.9 Å, into the empty site, and then has 2 S at 1.99 to 2.09 Å, while one other S atom moves 1.9 Å towards the site, and 4 atoms have between them formed 3 S–S bonds of 1.99 to 2.09 Å.", "The study in r²SCAN has these doubts, which the hybrid hasn't tested. With the Fermi level at the conduction-band bottom, Hg on Ge's site and a distant vacancy of Hg together cost 1.2 eV less, so there this vacancy may turn into such a pair.", "The remaining notes are on the crystal's structure and ground state.", "The crystal lies 11 meV per atom above another structure of this formula, one from the Materials Project in space group Pc."], "on_the_method": {"known_error": "This sort of defect wasn't checked systematically, but donors' levels deeper than 0.1 eV were 0.3 eV from measured ones on average, and anion vacancies' 0.5 eV."}}, "run_times": {"this_property": ["Our DFT code, HSE06 single point with band energies (8 atoms, 75 k-points, bands at 3 k-points): 53 s on 16 vCPUs (AMD EPYC).", "Our DFT code, r²SCAN single point with band energies (8 atoms, 5×5×5 k-mesh, bands at 4 k-points): 11 s on 4 vCPUs (AMD EPYC).", "Our DFT code, r²SCAN DFPT permittivity and Born charges with their ground state (8 atoms, 75 k-points): 4.5 min on 4 vCPUs (AMD EPYC).", "Our DFT code, r²SCAN DFPT Γ-point phonons with their ground state (8 atoms, 75 k-points): 8.2 min on 16 vCPUs (AMD EPYC).", "pydefect, finite-size charge corrections, 68 runs: 2 to 7 s each on 4 vCPUs, summing to 3.1 min.", "Its runs, timed or not, include those on the perfect crystal, and the semilocal search for the defect's structures."]}}